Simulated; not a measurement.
{"step": "Ge• + H₂ → Ge–H + H", "site": "a dangling bond on Ge, backed by three Ge", "place": "0.9 Å into the Ge from interface 2, Ge(111) under GeO₂", "stack": "GeO₂ on Ge(111)", "series": ["the step X• + H₂ → X–H + H (X is the site's own atom), at the dangling bonds in a stack of GeO₂ on Ge(111)"], "model": "The clean cell has 187 atoms and is 12.0 × 10.6 Å in the plane. It repeats 16 Å of Ge and 12 Å of amorphous GeO₂, with no vacuum. In the plane the Ge has r²SCAN's lattice constant (a = 5.677 Å). The film is one small, fully bonded network of about 3.7 g/cm³, which stands in for the glass. The channel's atoms with one, two and three bonds to O number 7, 0 and 1 at interface 1, and 7, 0 and 1 at interface 2. The cell is one of 48 networks that were annealed by switching bonds under a model of springs, with four H atoms on chosen sorts of site. The learned potential PET-MAD relaxed the lowest, and r²SCAN chose among eight for a low energy, a clean gap, a small field in the channel and a usual density. The cell was aged until 47 anneals and pushes with PET-MAD proposed nothing that r²SCAN put 0.01 eV lower. r²SCAN then relaxed its atoms and its period. A real interface has many local structures, and this is only one.", "method": "Plane-wave PAW DFT in our DFT code, with waves that fade out about a cutoff of 510 eV and end at 561, the one k-point (¼, ¼, ¼) and 0.01 eV of Gaussian smearing. A model of springs sketched routes for this step, with its possible partners and the sides from which they meet. PET-MAD and another learned potential followed those, and proposed 3 routes. The meta-GGA r²SCAN took a single point at each one's top, and relaxed the ends of the lowest 2, with all atoms free in a fixed lattice. It ran a climbing-image nudged elastic band of five inner images on 2 of them, and the one with about the lowest top is given, with a preference for the named bonds and for low ends. The screened hybrid HSE06 then relaxed that route's ends and band again. The values in the double range-separated hybrid HISS and the long-range corrected hybrid LC-ωPBE are single points on HSE06's structures. The values in r²SCAN+rVV10 and the GGA RPBE are single points on r²SCAN's structures. The periodic images of each stage's fitted dipole are removed by this study's own model of layered dielectrics. Every functional's start, top and end were solved with a search for lower electronic states. This is one step at one site of one model, and another mechanism can be lower. The energies have no vibrations, tunnelling or temperature.", "known_errors": "Against 10 measured activation energies of H₂'s reaction with dangling bonds and of the H's loss, with zero-point terms, HSE06 was 0.35 eV off on average (16% of their size). That missed our marks, but beat predicting no change between like cases. The others' mean misses were: HISS 0.36 eV (17%), r²SCAN 0.39 eV (18%). At the Si and Ge of a channel, its barriers counted from H₂ in the gas were on average 0.33 eV too low (21%), and its energies to free an H atom 0.48 eV too high (18%). Some of the measured barriers count from H₂ dissolved in the oxide, which could move that first error by 0.1 eV (6%) either way. Those are all in Si, SiGe, SiC or SiO₂, and no other material's, passivant's or step's energy was checked. In 162 cases drawn at random, a wider search from another seed found a top over 0.1 eV lower in r²SCAN for 11, by up to 1.05 eV (65% of its barrier). In 124 cases, VASP's r²SCAN barrier on the same structures differed by 0.01 eV on average (0.9%). A site alone was relaxed once from the clean stack's structure, with no search for lower forms. ", "notes": ["In HSE06 and r²SCAN the H that is given off ends bonded to Ge3, and not as a free atom."], "conventions": "The reaction energy is the end's less the start's. Each is this route's own local minimum, with the reactants or the products side by side, and their lowest form can lie well under it. Atoms keep their numbers in the clean stack, but for added ones and the site's own H, which follow those, and z runs across the layers. Each near atom is given in one periodic image, so a bond may cross the cell's edge. An IAO charge is an atom's charge in our DFT code's intrinsic atomic orbitals.", "bonds_in_HSE06": {"broken": ["Ge3–Ge17", "H188–H189"], "formed": ["Ge3–H189", "Ge9–H188"]}, "barrier_eV": {"HSE06": 1.42, "HISS": 1.39, "LC-ωPBE": 1.27, "r²SCAN": 1.39, "r²SCAN+rVV10": 1.37, "RPBE": 1.59}, "reverse_barrier_eV": {"HSE06": 0.79, "HISS": 0.77, "LC-ωPBE": 0.8, "r²SCAN": 0.77, "r²SCAN+rVV10": 0.76, "RPBE": 0.86}, "reaction_energy_eV": {"HSE06": 0.63, "HISS": 0.62, "LC-ωPBE": 0.47, "r²SCAN": 0.61, "r²SCAN+rVV10": 0.61, "RPBE": 0.73}, "eV over the neutral dangling bond alone and H₂ in the gas": {"start": {"HSE06": 0.14, "HISS": 0.11, "LC-ωPBE": 0.14, "r²SCAN": 0.08, "r²SCAN+rVV10": -0.02, "RPBE": 0.34}, "top": {"HSE06": 1.56, "HISS": 1.5, "LC-ωPBE": 1.41, "r²SCAN": 1.46, "r²SCAN+rVV10": 1.35, "RPBE": 1.93}, "end": {"HSE06": 0.77, "HISS": 0.73, "LC-ωPBE": 0.61, "r²SCAN": 0.69, "r²SCAN+rVV10": 0.59, "RPBE": 1.07}}, "eV over the neutral passivated site alone and a free H atom": {"start": {"HSE06": -1.3, "HISS": -1.23, "LC-ωPBE": -1.07, "r²SCAN": -1.46, "r²SCAN+rVV10": -1.53, "RPBE": -1.38}, "top": {"HSE06": 0.13, "HISS": 0.16, "LC-ωPBE": 0.2, "r²SCAN": -0.08, "r²SCAN+rVV10": -0.16, "RPBE": 0.21}, "end": {"HSE06": -0.66, "HISS": -0.61, "LC-ωPBE": -0.6, "r²SCAN": -0.85, "r²SCAN+rVV10": -0.92, "RPBE": -0.64}}, "reaction_energy_between_the_separated_parts_eV": {"HSE06": 1.44, "HISS": 1.34, "LC-ωPBE": 1.21, "r²SCAN": 1.54, "r²SCAN+rVV10": 1.51, "RPBE": 1.72}, "agreement_of_the_functionals": {"spread_of_the_barrier": "0.32 eV, or 23% of HSE06's barrier", "all_give_the_reaction_energy_one_sign": true}, "paths": {"HSE06": {"distance_along_it_angstrom": [0.0, 1.11, 2.81, 3.64, 4.82, 6.37, 7.85], "uncorrected_energy_eV": [0.0, 0.01, 0.08, 0.1, 0.08, 1.42, 0.63], "lengths_angstrom": {"Ge3–Ge17": [2.44, 2.44, 2.44, 2.44, 2.44, 2.44, 3.28], "Ge3–H189": [5.95, 5.92, 5.25, 4.58, 3.86, 3.24, 1.54], "Ge9–H188": [3.15, 2.81, 2.64, 2.77, 2.71, 1.56, 1.53], "H188–H189": [0.74, 0.74, 0.74, 0.74, 0.75, 1.52, 2.61]}}, "r²SCAN": {"distance_along_it_angstrom": [0.0, 1.19, 3.34, 4.53, 6.21, 7.47, 8.58], "uncorrected_energy_eV": [0.0, 0.02, 0.05, 0.06, 1.39, 1.11, 0.61], "lengths_angstrom": {"Ge3–Ge17": [2.44, 2.44, 2.44, 2.44, 2.44, 2.55, 3.27], "Ge3–H189": [5.97, 5.83, 4.81, 4.04, 3.26, 1.94, 1.54], "Ge9–H188": [3.17, 2.76, 2.86, 2.74, 1.55, 1.52, 1.52], "H188–H189": [0.74, 0.74, 0.74, 0.75, 1.6, 2.65, 2.62]}}}, "hydrogen's_vibrations_in_r²SCAN": {"moving_atoms_with_all_others_held": ["H188", "H189"], "harmonic_modes_per_cm": {"start": [234, 310, 323, 367, 397, 4377], "top": ["569i", 247, 368, 445, 606, 1954], "end": [565, 603, 660, 753, 2047, 2120], "H₂ in the gas": [4437]}, "zero_point_energy_to_add_eV": {"barrier": {"H": -0.148, "D": -0.105}, "top_over_H₂_in_the_gas": {"H": -0.05, "D": -0.04}, "reverse_barrier": {"H": -0.194, "D": -0.137}, "reaction_energy": {"H": 0.046, "D": 0.032}}}, "rates": {"about": "Estimates as (kT/h) exp(−barrier/kT), with any zero-point term above, and with no entropy or tunnelling. They are for atoms that already lie as at that end, so the supply of a reactant isn't in them. A barrier under 0.15 eV has none, nor has a path with no top between its ends, or an end that is held or that lies over a dip. The isotope ratio is from the harmonic partition functions of the modes above. An error of 0.1 eV is a factor of 18 at 125 °C, and of 6 at 400 °C.", "forward at 125 °C": {"log10_per_second": {"HSE06": -3.2, "HISS": -2.8, "LC-ωPBE": -1.3, "r²SCAN": -2.8, "r²SCAN+rVV10": -2.5, "RPBE": -5.3}, "spread_in_decades": 4.0, "rate_over_that_with_D_for_every_moving_H": 4.8}, "forward at 400 °C": {"log10_per_second": {"HSE06": 3.6, "HISS": 3.8, "LC-ωPBE": 4.7, "r²SCAN": 3.8, "r²SCAN+rVV10": 4.0, "RPBE": 2.4}, "spread_in_decades": 2.3, "rate_over_that_with_D_for_every_moving_H": 2.9}, "reverse at 125 °C": {"log10_per_second": {"HSE06": 5.4, "HISS": 5.6, "LC-ωPBE": 5.2, "r²SCAN": 5.6, "r²SCAN+rVV10": 5.8, "RPBE": 4.5}, "spread_in_decades": 1.3, "rate_over_that_with_D_for_every_moving_H": 4.1}, "reverse at 400 °C": {"log10_per_second": {"HSE06": 8.7, "HISS": 8.8, "LC-ωPBE": 8.6, "r²SCAN": 8.8, "r²SCAN+rVV10": 8.9, "RPBE": 8.2}, "spread_in_decades": 0.7, "rate_over_that_with_D_for_every_moving_H": 2.2}}, "electrons_in_HSE06": {"gap of Ge, eV": 0.67, "start": {"iao_charges": {"H188": 0.0, "H189": 0.0, "Ge9": 0.1}, "hirshfeld_spins": {"Ge9": 0.51}, "localised orbitals over the valence edge of Ge": [{"eV": -0.44, "spin": "up", "filling": 1.0, "largest_shares": {"Ge9": 0.27, "Ge12": 0.04, "Ge13": 0.04}}, {"eV": 0.74, "spin": "down", "filling": 0.0, "largest_shares": {"Ge9": 0.32, "Ge12": 0.06, "Ge14": 0.05, "Ge13": 0.05}}]}, "top": {"iao_charges": {"H188": 0.01, "H189": -0.01, "Ge9": 0.11}, "hirshfeld_spins": {"H189": 0.57, "Ge9": 0.11}}, "end": {"iao_charges": {"H188": 0.0, "H189": -0.07, "Ge9": 0.1}, "hirshfeld_spins": {"Ge17": 0.45}, "localised orbitals over the valence edge of Ge": [{"eV": 0.48, "spin": "down", "filling": 0.0, "largest_shares": {"Ge17": 0.35, "Ge26": 0.06, "Ge7": 0.05}}]}}, "ends_in_HSE06": {"start": [{"atom": "H188", "bonds_angstrom": {"H189": 0.745}}, {"atom": "H189", "bonds_angstrom": {"H188": 0.745}}, {"atom": "Ge9", "bonds_angstrom": {"Ge13": 2.438, "Ge14": 2.445, "Ge12": 2.46}, "bond_angles_degrees": [109.0, 109.3, 110.1]}], "end": [{"atom": "H188", "bonds_angstrom": {"Ge9": 1.526}}, {"atom": "H189", "bonds_angstrom": {"Ge3": 1.543}}, {"atom": "Ge9", "bonds_angstrom": {"H188": 1.526, "Ge13": 2.428, "Ge14": 2.437, "Ge12": 2.455}, "bond_angles_degrees": [105.5, 107.8, 108.4, 111.2, 111.8, 111.8]}]}, "near_atoms_in_HSE06_angstrom": {"start": {"H189": [2.64, 0.2, -0.86], "H188": [2.67, 0.92, -0.68], "Ge9": [1.56, -0.88, 1.65], "O154": [-0.74, -2.16, -1.12], "O175": [0.25, 2.51, -0.11], "O143": [-1.64, 1.52, -1.92], "Ge117": [-0.15, 2.41, -1.79], "Ge1": [-0.35, 2.56, 1.58], "Ge12": [-0.47, -2.05, 2.41], "O171": [-3.01, -0.98, 0.06], "O144": [1.01, 1.56, -2.78], "Ge3": [-2.56, -0.91, 1.79], "Ge14": [1.55, 1.39, 2.56], "Ge98": [-2.46, -2.0, -1.22], "Ge16": [-2.52, 1.49, 2.3], "O152": [1.62, -3.27, -0.77], "Ge120": [0.02, -3.72, -1.24], "Ge97": [0.97, 0.21, -3.89], "O164": [2.32, -0.77, -3.39], "O186": [3.91, -1.83, -0.73], "O125": [3.83, 2.75, 0.23], "Ge13": [3.55, -2.05, 2.42], "Ge118": [3.27, -3.36, -1.27], "Ge8": [3.6, 2.62, 1.99], "H96": [3.66, 2.32, -3.54], "Ge17": [-4.48, -2.04, 2.79], "Ge99": [5.6, -1.5, -1.0], "O176": [5.06, 2.06, -2.07], "O159": [6.05, -0.46, 0.3], "Ge101": [5.25, 3.11, -0.7]}, "top, those over 0.1 Å from the start": {"H189": [0.0, 0.0, 0.0], "H188": [1.36, -0.64, 0.17], "O175": [0.25, 2.68, -0.11], "O144": [1.07, 1.49, -2.67], "O125": [3.8, 2.6, 0.21]}, "end, those over 0.1 Å from the start": {"H189": [-0.92, 0.01, 0.17], "H188": [1.58, -0.72, 0.2], "O154": [-0.85, -2.28, -1.15], "O175": [0.24, 2.63, -0.09], "O171": [-3.14, -1.4, 0.21], "O144": [1.04, 1.48, -2.65], "Ge3": [-1.91, -0.55, 1.22], "Ge98": [-2.58, -2.2, -1.24], "O125": [3.78, 2.5, 0.23], "Ge13": [3.64, -2.01, 2.45], "Ge101": [5.15, 3.05, -0.68]}}, "other_routes_in_r²SCAN": ["Its top lies 0.00 eV over the given one's."], "run_times": ["r²SCAN relaxation in our DFT code (187 atoms): 116 s on 16 vCPUs (AMD EPYC).", "r²SCAN single point with a search for lower states in our DFT code, 5 runs (186 to 188 atoms): 158 to 613 s each on 16 vCPUs (AMD EPYC, Intel Xeon).", "sketches of the reaction's routes from a model of springs: 5 s on 2 vCPUs (AMD EPYC).", "searches for saddles and their ends with a learned potential, and not DFT (188 atoms): 23 s on one shared H100.", "r²SCAN single point in our DFT code, 3 runs (188 atoms): 132 to 188 s each on 16 vCPUs (AMD EPYC, AMD EPYC 9755, Intel Xeon).", "r²SCAN relaxation of a reaction's end in our DFT code, 5 runs (186 to 188 atoms): 267 to 691 s each on 16 vCPUs (AMD EPYC, AMD EPYC 9755, Intel Xeon, Intel Xeon 6975P-C).", "search of the reaction's routes with the learned potential PET-MAD (188 atoms): 558 s on 16 vCPUs (Intel Xeon).", "r²SCAN elastic band in our DFT code, 2 runs (188 atoms): 1,967 to 2,203 s each on 32 vCPUs (AMD EPYC).", "HSE06 relaxation in our DFT code (187 atoms): 456 s on 16 vCPUs (AMD EPYC).", "HSE06 single point with a search for lower states in our DFT code (187 atoms): 43 s on one H100.", "HSE06 relaxation of a reaction's end in our DFT code, 3 runs (186 to 188 atoms): 344 to 665 s each on 32 vCPUs (AMD EPYC, AMD EPYC 9755).", "HSE06 elastic band in our DFT code (188 atoms): 289 s on one H100.", "HSE06 single point with a search for lower states in our DFT code, 4 runs (186 to 188 atoms): 749 to 1,728 s each on 32 vCPUs (AMD EPYC, Intel Xeon).", "HISS single point with a search for lower states in our DFT code, 4 runs (186 to 188 atoms): 844 to 3,906 s each on 32 vCPUs (AMD EPYC, Intel Xeon).", "HISS single point with a search for lower states in our DFT code (187 atoms): 71 s on one H200.", "RPBE single point with a search for lower states in our DFT code, 5 runs (186 to 188 atoms): 162 to 386 s each on 16 vCPUs (AMD EPYC, Intel Xeon).", "r²SCAN+rVV10 single point with a search for lower states in our DFT code, 5 runs (186 to 188 atoms): 201 to 294 s each on 16 vCPUs (AMD EPYC, Intel Xeon).", "LC-ωPBE single point with a search for lower states in our DFT code, 4 runs (186 to 188 atoms): 1,751 to 4,777 s each on 32 vCPUs (AMD EPYC, Intel Xeon).", "LC-ωPBE single point with a search for lower states in our DFT code (187 atoms): 86 s on one H100.", "r²SCAN displacements of hydrogen in our DFT code, 3 runs (188 atoms): 935 to 1,753 s each on 16 vCPUs (AMD EPYC, AMD EPYC 9755)."]}